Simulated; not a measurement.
{"formula": "Rb2AcNpTe4", "space_group": "P2/m", "property": "orbital make-up of the electronic states", "method": {"name": "r²SCAN+rVV10, with Löwdin's projections of the states", "program": "our DFT code", "known_error": "In our tests on 61 crystals, our DFT code and VASP agreed within 0.05 eV on a centre and 1 point on a share nine times in ten, but another choice of orbitals often changes a share by 10 to 60% of itself, and typically moves a centre by 0.1 eV, or by 0.3 for an early metal's d and 0.7 for a metal's p."}, "notes": ["Our DFT code projects the states on free atoms' orbitals, made orthogonal by Löwdin's method, and our own script averages over energy, so counts and shares are approximate.", "A shell's centre is the mean energy of the middle 80% of its filled states, over all its element's atoms, and its marks are the means around their 10% and 90% points. Its count includes its share of the bonds, so a formally empty shell has one too.", "Energies are from the valence-band top, and states are counted down to −12 eV, or −17 for Rb 4p, Ac 6d, Np 6d, Te 5s and Te 5p. A shell may have gaps between its marks, so its centre is a mean and needn't be a level. Weight in a distant band can pull a mark far out, and the centre too.", "In reality the 5f states of Np are much changed by spin–orbit coupling and by correlation, which are left out, so their figures are only a rough guide.", "The shares of the highest filled and the lowest empty state are means over any states that are degenerate with them. Those within 0.3 eV can differ, since a flatter band nearby can outweigh that state.", "The rest of the states lies in shells that aren't named, such as most elements' outer s, or in no orbital, as between the atoms. Most metals' empty p shells aren't projected on, so their neighbours' counts and shares take in part of that weight.", "The d shells of Ac and Np are wide enough to take in part of the neighbours' states, so their weight in the filled states can be too high.", "The f shell of Ac is empty in the free atom, so its count is mixed in from other states, and its weight in the filled states depends much on the projection.", "These states are calculated without spin–orbit coupling, which would split Rb 4p and Te 5p.", "The remaining notes are on the crystal's structure and ground state.", "A partly filled 5f shell has several states in r²SCAN, and a calculation can end in one that is up to 0.1 eV per atom above the lowest, with another gap and another ranking of the magnetic orders.", "The ground state's moments on neptunium are the spins alone, without the orbital moments that spin–orbit coupling brings. The real moments on neptunium, and their order, may be quite different, or they may vanish.", "With moments on an open 5f shell, the gap in r²SCAN+rVV10 was typically one to two thirds of HSE06's in our tests, both without spin–orbit coupling, which may narrow them.", "With spin–orbit coupling a gap in r²SCAN+rVV10 is usually too narrow, so it needn't be nearer the real one than the gap without.", "r²SCAN+rVV10 can choose the wrong magnetic order, or give one to a crystal that really has none."], "structure": {"cell": {"a": 8.211, "b": 4.723, "c": 8.867, "beta": 107.81}, "sites": [["Rb", "1a", 0, 0, 0], ["Rb", "1e", 0.5, 0.5, 0], ["Ac", "1f", 0, 0.5, 0.5], ["Np", "1g", 0.5, 0, 0.5], ["Te", "2m", 0.2492, 0, 0.7143], ["Te", "2n", 0.2739, 0.5, 0.2913]], "relaxed_in": "r²SCAN+rVV10", "starting_structure": "a calculated one from the Alexandria database"}, "values": {"filled_shells": {"Rb 4p": {"electrons_per_atom": 6.0, "centre_eV": -11.38, "lower_mark_eV": -11.6, "upper_mark_eV": -10.9}, "Ac 6d": {"electrons_per_atom": 1.9, "centre_eV": null, "lower_mark_eV": null, "upper_mark_eV": -1.5}, "Ac 5f": {"electrons_per_atom": 0.4, "centre_eV": -2.63, "lower_mark_eV": -10.1, "upper_mark_eV": -0.9}, "Np 6d": {"electrons_per_atom": 1.9, "centre_eV": null, "lower_mark_eV": null, "upper_mark_eV": -1.6}, "Np 5f": {"electrons_per_atom": 4.2, "centre_eV": -0.55, "lower_mark_eV": -1.5, "upper_mark_eV": -0.3}, "Te 5s": {"electrons_per_atom": 1.7, "centre_eV": -10.2, "lower_mark_eV": -10.9, "upper_mark_eV": -10.0}, "Te 5p": {"electrons_per_atom": 4.7, "centre_eV": -1.87, "lower_mark_eV": -2.9, "upper_mark_eV": -1.1}}, "shares_within_0.3_eV_of_the_valence_band_top_percent": {"Np 5f": 69, "Te 5p": 25, "Ac 6d": 2, "Ac 5f": 1, "Np 6d": 1, "the rest": 2}, "shares_within_0.3_eV_of_the_conduction_band_bottom_percent": {"Np 5f": 69, "Np 6d": 13, "Ac 6d": 9, "Te 5p": 3, "Ac 5f": 1, "the rest": 5}, "shares_of_the_highest_filled_state_percent": {"Np 5f": 62, "Te 5p": 34, "Ac 6d": 1, "Ac 5f": 1, "the rest": 1}, "shares_of_the_lowest_empty_state_percent": {"Np 6d": 46, "Ac 6d": 31, "Te 5p": 6, "the rest": 17}}, "ground_state": {"method": "r²SCAN+rVV10", "program": "our DFT code", "energy_above_hull_meV_per_atom": 8, "magnetic_order": "antiferromagnetic"}, "notes_on_the_results": {"notes": ["Part of Ac 6d lies far down, among the s bands, which pull its lower mark down to −10.2 eV, and can pull its centre too, which comes out at −3.03 eV, so neither is given as a value.", "Part of Np 6d lies far down, among the s bands, which pull its lower mark down to −10.1 eV, and can pull its centre too, which comes out at −2.94 eV, so neither is given as a value.", "The highest energy at which Rb 4p holds most of the states is −11.17 eV, and the next band begins 0.30 eV above that."]}, "run_times": {"this_property": ["Our DFT code, r²SCAN+rVV10 single point with density of states (16 atoms, 54 k-points, 288-point k-mesh for the density of states, spin-polarised): 6.8 min on 16 vCPUs (Intel Xeon)."]}}